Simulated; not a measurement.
{"formula": "RbTl3Br4", "space_group": "Cmmm", "property": "refractive index and optical absorption", "method": {"name": "r²SCAN+rVV10 by independent particles, moved to HSE06's gap, without excitons, local fields, phonons or spin–orbit coupling", "program": "dft", "known_error": "In our tests on 54 crystals with direct gaps over 1.2 eV, it missed the refractive index measured below the gap by 3% on average, while Abbe numbers were about a quarter too high, and absorption near the edge was often only half the measured."}, "notes": ["If p, d or f levels of Tl form a band edge, spin–orbit coupling mixes them, which can shrink the spread between polarisations.", "The onsets share the error of HSE06's gap. In our tests on ten halides of Tl or Pb, HSE06 without spin–orbit coupling missed the measured gap by 0.3 eV on average, either way.", "In our tests on five halides of Tl or Pb, HSE06's gap with the coupling was 0.4 to 1.0 eV narrower than the measured one.", "Coordinates of k are in the reciprocal axes of the conventional cell.", "The remaining notes are on the crystal's structure and ground state.", "Without spin–orbit coupling, the gap in r²SCAN+rVV10 of a halide of Tl or Pb is typically about 10% too narrow.", "With spin–orbit coupling a gap in r²SCAN+rVV10 is usually too narrow, so it needn't be nearer the real one than the gap without."], "caution": "Some of these results are doubtful; see the notes after them.", "structure": {"cell": {"a": 9.423, "b": 13.319, "c": 4.71}, "sites": [["Rb", "2a", 0, 0, 0], ["Tl", "2b", 0.5, 0, 0], ["Tl", "4f", 0.25, 0.25, 0.5], ["Br", "4h", 0.2542, 0, 0.5], ["Br", "4i", 0, 0.2518, 0]], "relaxed_in": "r²SCAN+rVV10", "starting_structure": "a calculated one from the Alexandria database"}, "values": {"refractive_index_at_long_wavelengths": 2.04, "electronic_permittivity": 4.15, "refractive_index_at_589_nm": 2.13, "birefringence_at_long_wavelengths": 0.003, "birefringence_at_589_nm": 0.003, "abbe_number": 14, "onset_of_direct_absorption_at_1_per_μm_eV": 3.18, "onset_above_band_gap_eV": 0.09, "onset_of_direct_absorption_at_10_per_μm_eV": 4.03, "direct_absorption_at_589_nm_per_μm": 0, "efficiency_of_an_ideal_solar_cell_0.5_μm_thick_by_direct_absorption_percent": 2.8}, "ground_state": {"method": "r²SCAN+rVV10", "program": "dft", "energy_above_hull_meV_per_atom": 29, "magnetic_order": "none"}, "notes_on_the_results": {"notes": ["Every transition is moved up by 0.43 eV, which makes the least direct gap 3.10 eV, as in HSE06. That is also its band gap, to within 0.02 eV.", "The transition across r²SCAN+rVV10's least direct gap, at the zone-boundary point k = (0, 1, 0.5), is allowed: its Kane energy 2|p|²/m is 1.42 eV, as a mean over polarisations (0.00 along a, 0.00 along b and 4.3 along c).", "Some polarisation reaches 1 per μm at 3.14 eV, and at 3.47 eV all of them do, a spread of 0.33 eV. By axis, it is first reached at 3.14 eV along a, 3.47 eV along b and 3.14 eV along c.", "Up to 10 eV, the mean ε₂, smoothed by 0.1 eV, has peaks of 7.9 at 5.6 eV, 7.3 at 6.4 eV, 5.1 at 7.4 eV and 2.6 at 8.9 eV.", "Sunlight (AM1.5G) offers 1.4 mA/cm² above the band gap of 3.09 eV, of which a film 500 nm thick on a mirror, with no reflection at its front, absorbs 1.1. With only the radiative loss of a perfect absorber with that gap, a film's efficiency would be 2.8%.", "Spin–orbit coupling, which is left out, narrows the least direct gap by 0.34 eV, and may move the onsets by as much. A solar cell's efficiency could be far from this one."]}, "run_times": {"this_property": ["HSE06 single point with band energies (8 atoms, 45 k-points, bands at 3 k-points): 9 s on 16 vCPUs (AMD EPYC).", "r²SCAN+rVV10 single point with independent-particle optics (8 atoms, 54 k-points, 89 bands, k·p interpolation between the k-points): 34 s on 4 vCPUs (AMD EPYC).", "r²SCAN+rVV10 single point with independent-particle optics (8 atoms, 54 k-points, 1 k-point for the optics, 21 empty bands): 17 s on 4 vCPUs (AMD EPYC).", "Together these used 5.8 vCPU-minutes."]}}